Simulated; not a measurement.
{"material": "amorphous SiO₂/largely crystalline HfO₂ with an oxide layer of 50% Dy and 50% Mg", "family": "dipole layers between amorphous silica and largely crystalline hafnia", "design": {"dopant": "Mg", "codopant": "Dy", "share": 50}, "added_cations_1e14_per_cm2": {"Dy": 3.63, "Mg": 3.63}, "method": "Learned potentials made this structure. NEP89 quenched the two films, and PET-MAD relaxed them, and then, with every mass set to 25 u, melted the middle of the stack at 5000 K, held it at 3200 K for 4.5 ps, cooled it to 1400 K in 9 ps and then to 100 K, and relaxed it. r²SCAN in our DFT code at 500 eV (PAW, Γ point, dipole correction) then relaxed it for up to 12 steps, towards 0.12 eV/Å. Atoms tagged 0 stayed where the potentials put them, and those tagged 2 moved as one body. The undoped stacks' and crystalline oxides' values were calculated beforehand in our DFT code, with the same PAW files. A threshold shift is the vacuum step of a blank, which is the same stack with a layer of HfO₂, less this stack's. The learned potential is poor for open 4f shells, so it melted Y in place of Dy, and only the DFT relaxation tells the two apart. There Dy is trivalent, with its 4f electrons held in the core, so their levels are left out of the gap.", "check_against_measurements": "This method missed its check: for six elements, differences between mean shifts were 0.32 V off, where 0.25 was allowed and predicting no change gives 0.44. That supports a large change's direction, and not its size. The other quantities are unchecked. Measured with Dy alone, in other stacks: about −0.25 V from a 1 nm cap, of which an unknown share reached the interface (Van Elshocht et al., Journal of Vacuum Science and Technology B 27, 209, 2009).", "limits": "There is no silicon channel, gate metal or fixed charge, and the layer was put at the interface by hand. The potentials have no explicit long-range electrostatics. PET-MAD's energies favour large dipoles more than r²SCAN's do, so it probably exaggerates differences between layers. The slab's free faces can set its gap. The melt's height is fixed by an assumed volume for each oxide, which the added thickness mostly repeats.", "note": "This is one small glass. Its step scatters from glass to glass by 0.6 to 1.2 V, depending on the layer, so only the mean of many is a prediction. A state's shares are as our DFT code divides it among the atoms, and another division would give other shares.", "caution": "Some of these results are doubtful; see the notes after them.", "zero_of_the_shifts": "The blank only adds HfO₂ to HfO₂, which should shift nothing, yet its vacuum step lies 0.26 ± 0.05 V from that of the stack with no layer, for an unknown cause. So the zero of these shifts is unsure by about that much, and those from the blank were mostly more negative than the measured ones.", "threshold_shift_of_all_cells_V": {"mean": -0.388, "standard_error": 0.078, "cells": 128, "mean_from_the_stack_with_no_layer": -0.124}, "r2SCAN": {"vacuum_step_hafnia_less_silica_eV": -1.011, "slab_gap_eV": 3.753, "highest_filled_state_shares": {"O": 0.94, "Si": 0.04, "Hf": 0.01, "Dy": 0.0, "Mg": 0.01}, "lowest_empty_state_shares": {"O": 0.4, "Si": 0.0, "Hf": 0.6, "Dy": 0.0, "Mg": 0.0}, "threshold_shift_V": -0.884, "largest_force_left_eV_per_angstrom": 0.094, "dopants": {"Dy": {"effective_coordination_number": 5.51, "oxygen_bond_angstrom": 2.289, "share_of_its_oxygens_on_Si": 0.58, "share_of_its_oxygens_on_Hf": 0.47}, "Mg": {"effective_coordination_number": 4.42, "oxygen_bond_angstrom": 2.033, "share_of_its_oxygens_on_Si": 0.44, "share_of_its_oxygens_on_Hf": 0.56}}, "Si_O_Si_bridges": 40, "oxygens_on_one_Si": 16, "O_O_bonds": 0}, "structure_from_the_learned_potentials": {"cell_angstrom": [10.5, 10.5, 29.0], "elements": "O O O O Si Si O Si Si Si Si O O Si O O O O Si O O O Si O O O Si Si O Si Si Si Si O O O O Si O O O Si O Si O O O O Si O O O O O O Si Si O Si O O O O O Si O O O O Si O O Hf O O O O O O O O O O O O O O Hf O Hf O Hf O O Hf O O O O O Hf Hf O Hf O O O O O Hf O Hf Hf Hf O Hf O Hf O Hf O O O O O O Hf Hf Hf O Hf O O O Hf Hf Hf O O O O Hf Hf O Dy Dy Mg O Mg O O Mg O Dy Dy O O Mg O O O O", "tags": "111001101011111101001001001001000101011101111011100000110100111010100101112111121122211222112212121121212222222112221212121211122212112121121112111111111111111111", "positions_angstrom": [[1.736, 4.026, 11.35], [1.221, 5.378, 13.607], [3.554, 7.364, 13.725], [1.158, 9.436, 7.51], [10.282, 9.322, 8.316], [0.887, 6.517, 14.713], [0.342, 0.929, 14.537], [3.871, 9.848, 6.824], [0.991, 2.302, 14.9], [7.702, 5.45, 6.776], [4.134, 0.1, 9.701], [1.924, 8.717, 11.509], [0.932, 6.416, 11.029], [6.602, 9.955, 11.701], [6.821, 8.706, 12.728], [1.938, 2.184, 16.236], [6.388, 6.367, 6.576], [0.366, 0.227, 11.894], [8.786, 3.986, 9.169], [4.925, 8.612, 6.654], [10.276, 4.524, 9.543], [4.45, 1.598, 9.146], [5.206, 7.167, 7.337], [8.148, 10.291, 11.157], [5.641, 7.363, 8.902], [8.546, 9.056, 5.736], [1.974, 10.294, 11.907], [4.771, 2.083, 7.632], [7.656, 3.997, 6.041], [1.177, 5.016, 10.177], [1.164, 9.407, 5.898], [3.706, 4.853, 8.232], [9.131, 0.048, 6.139], [4.842, 4.908, 9.388], [3.899, 6.18, 7.297], [8.047, 3.542, 10.537], [9.299, 10.493, 7.769], [7.231, 4.345, 11.726], [9.805, 6.349, 15.012], [8.14, 4.886, 12.958], [9.624, 7.906, 7.856], [9.677, 9.779, 11.276], [2.711, 0.126, 13.283], [9.241, 9.585, 16.647], [2.982, 0.471, 10.801], [0.422, 7.996, 5.49], [2.073, 2.865, 13.666], [6.791, 5.743, 10.91], [5.477, 6.233, 10.109], [3.931, 3.467, 7.401], [6.352, 2.299, 7.5], [4.395, 0.877, 6.589], [0.125, 0.099, 5.433], [2.744, 9.601, 5.64], [6.087, 0.58, 12.753], [4.387, 6.346, 12.856], [9.46, 7.758, 6.22], [0.953, 7.842, 13.707], [7.792, 2.586, 6.847], [8.871, 6.288, 6.0], [4.456, 6.75, 11.267], [6.032, 3.46, 12.386], [9.743, 8.276, 11.991], [8.246, 1.367, 5.857], [2.137, 4.293, 12.909], [8.867, 2.793, 8.058], [10.399, 3.466, 15.127], [2.251, 5.004, 8.931], [7.91, 5.144, 8.381], [0.813, 7.682, 12.041], [3.472, 9.816, 8.412], [10.365, 9.448, 9.864], [1.98, 2.284, 18.237], [5.744, 9.369, 19.381], [1.446, 9.544, 23.565], [7.454, 5.791, 15.685], [8.221, 9.477, 15.403], [5.824, 7.667, 17.481], [5.492, 5.969, 19.38], [6.689, 6.046, 23.567], [5.817, 6.145, 13.579], [3.286, 2.525, 19.892], [1.761, 7.793, 21.748], [9.504, 9.549, 23.515], [9.5, 6.053, 23.522], [0.749, 8.053, 18.578], [0.212, 2.781, 19.187], [5.541, 0.796, 23.136], [4.291, 4.303, 21.555], [8.133, 6.049, 22.045], [3.096, 9.392, 19.849], [6.349, 5.704, 17.499], [4.291, 0.796, 21.55], [7.017, 4.298, 21.752], [2.053, 9.5, 17.874], [7.016, 0.797, 21.751], [0.308, 9.468, 16.439], [4.247, 6.056, 23.513], [8.303, 6.145, 19.894], [8.103, 4.461, 17.92], [5.545, 4.297, 23.139], [6.649, 9.545, 17.588], [7.015, 7.798, 21.754], [4.142, 4.379, 19.452], [1.764, 0.796, 21.747], [9.543, 0.797, 21.561], [9.503, 2.547, 23.516], [6.69, 9.548, 23.567], [1.762, 4.3, 21.742], [2.879, 9.545, 22.031], [4.248, 9.548, 23.504], [9.6, 0.892, 19.452], [4.507, 7.789, 19.444], [0.298, 0.795, 23.142], [9.542, 4.3, 21.562], [5.541, 7.797, 23.14], [3.201, 7.661, 17.879], [0.299, 4.296, 23.143], [8.652, 0.444, 17.567], [0.296, 7.794, 23.146], [3.024, 6.097, 19.911], [1.445, 6.042, 23.566], [8.748, 9.588, 19.971], [1.446, 2.549, 23.559], [4.798, 2.162, 14.854], [5.527, 9.748, 15.894], [9.139, 4.63, 16.038], [2.882, 6.047, 22.034], [8.131, 9.548, 22.044], [4.248, 2.548, 23.504], [9.579, 4.493, 19.378], [6.69, 2.547, 23.563], [8.21, 2.448, 19.692], [3.301, 0.734, 17.937], [8.133, 2.547, 22.042], [9.51, 7.723, 19.477], [2.88, 2.549, 22.029], [5.617, 3.696, 18.204], [0.862, 0.455, 18.707], [9.544, 7.794, 21.561], [0.35, 5.969, 19.793], [1.648, 6.168, 18.194], [7.157, 2.507, 17.808], [4.29, 7.796, 21.552], [4.098, 7.649, 15.8], [5.982, 4.116, 14.658], [1.381, 9.84, 14.737], [3.7, 4.781, 12.961], [4.085, 0.728, 16.103], [5.463, 9.965, 10.466], [2.609, 4.298, 18.117], [4.482, 0.519, 19.534], [1.818, 6.595, 16.012], [4.315, 1.868, 12.883], [7.897, 6.915, 13.701], [7.561, 3.06, 15.92], [8.583, 8.413, 17.671], [6.698, 10.083, 14.373], [5.967, 0.958, 17.987], [4.902, 5.444, 16.229], [2.856, 9.546, 15.997], [10.458, 5.107, 17.515]]}, "structure_after_r2SCAN": {"cell_angstrom": [10.5, 10.5, 29.0], "elements": "O O O O Si Si O Si Si Si Si O O Si O O O O Si O O O Si O O O Si Si O Si Si Si Si O O O O Si O O O Si O Si O O O O Si O O O O O O Si Si O Si O O O O O Si O O O O Si O O Hf O O O O O O O O O O O O O O Hf O Hf O Hf O O Hf O O O O O Hf Hf O Hf O O O O O Hf O Hf Hf Hf O Hf O Hf O Hf O O O O O O Hf Hf Hf O Hf O O O Hf Hf Hf O O O O Hf Hf O Dy Dy Mg O Mg O O Mg O Dy Dy O O Mg O O O O", "tags": "111001101011111101001001001001000101011101111011100000110100111010100101112111121122211222112212121121212222222112221212121211122212112121121112111111111111111111", "positions_angstrom": [[1.704, 4.029, 11.294], [1.122, 5.376, 13.504], [3.401, 7.348, 13.604], [1.158, 9.436, 7.51], [10.282, 9.322, 8.316], [0.769, 6.516, 14.599], [0.179, 0.892, 14.403], [3.871, 9.848, 6.824], [0.821, 2.274, 14.75], [7.702, 5.45, 6.776], [4.119, 0.105, 9.679], [1.885, 8.74, 11.452], [0.898, 6.444, 10.952], [6.56, 9.969, 11.613], [6.745, 8.715, 12.626], [1.734, 2.176, 16.099], [6.388, 6.367, 6.576], [0.333, 0.259, 11.834], [8.786, 3.986, 9.169], [4.925, 8.612, 6.654], [10.268, 4.532, 9.51], [4.45, 1.598, 9.146], [5.206, 7.167, 7.337], [8.111, 10.318, 11.096], [5.641, 7.363, 8.902], [8.546, 9.056, 5.736], [1.933, 10.314, 11.856], [4.771, 2.083, 7.632], [7.656, 3.997, 6.041], [1.158, 5.032, 10.142], [1.164, 9.407, 5.898], [3.706, 4.853, 8.232], [9.131, 0.048, 6.139], [4.87, 4.89, 9.358], [3.899, 6.18, 7.297], [8.038, 3.556, 10.534], [9.299, 10.493, 7.769], [7.17, 4.333, 11.697], [9.686, 6.343, 14.87], [8.008, 4.842, 12.988], [9.624, 7.906, 7.856], [9.636, 9.809, 11.236], [2.651, 0.147, 13.236], [9.113, 9.565, 16.465], [2.969, 0.491, 10.771], [0.422, 7.996, 5.49], [1.949, 2.832, 13.57], [6.777, 5.766, 10.91], [5.463, 6.225, 10.089], [3.931, 3.467, 7.401], [6.352, 2.299, 7.5], [4.395, 0.877, 6.589], [0.125, 0.099, 5.433], [2.744, 9.601, 5.64], [6.011, 0.602, 12.635], [4.272, 6.326, 12.789], [9.46, 7.758, 6.22], [0.867, 7.852, 13.624], [7.792, 2.586, 6.847], [8.871, 6.288, 6.0], [4.375, 6.696, 11.199], [5.915, 3.472, 12.266], [9.691, 8.296, 11.915], [8.246, 1.367, 5.857], [2.052, 4.273, 12.862], [8.867, 2.793, 8.058], [10.234, 3.45, 14.916], [2.251, 5.004, 8.931], [7.91, 5.144, 8.381], [0.763, 7.708, 11.963], [3.472, 9.816, 8.412], [10.364, 9.461, 9.851], [1.82, 2.251, 18.077], [5.588, 9.362, 19.215], [1.296, 9.516, 23.379], [7.321, 5.809, 15.575], [8.12, 9.436, 15.206], [5.712, 7.631, 17.362], [5.336, 5.936, 19.238], [6.538, 6.018, 23.382], [5.696, 6.177, 13.522], [3.136, 2.499, 19.718], [1.61, 7.766, 21.562], [9.353, 9.521, 23.33], [9.35, 6.025, 23.337], [0.61, 8.015, 18.419], [0.047, 2.741, 19.02], [5.39, 0.768, 22.951], [4.14, 4.276, 21.369], [7.982, 6.022, 21.86], [2.95, 9.366, 19.673], [6.228, 5.667, 17.382], [4.14, 0.769, 21.364], [6.866, 4.27, 21.566], [1.912, 9.465, 17.726], [6.865, 0.77, 21.566], [0.181, 9.44, 16.294], [4.096, 6.028, 23.327], [8.15, 6.125, 19.693], [7.973, 4.414, 17.749], [5.394, 4.27, 22.954], [6.529, 9.498, 17.448], [6.864, 7.77, 21.569], [3.99, 4.347, 19.272], [1.613, 0.768, 21.562], [9.392, 0.77, 21.376], [9.352, 2.52, 23.331], [6.539, 9.52, 23.382], [1.611, 4.272, 21.556], [2.728, 9.518, 21.846], [4.097, 9.521, 23.319], [9.452, 0.862, 19.277], [4.369, 7.758, 19.28], [0.148, 0.768, 22.957], [9.392, 4.272, 21.377], [5.39, 7.769, 22.955], [3.073, 7.633, 17.717], [0.148, 4.269, 22.958], [8.534, 0.42, 17.378], [0.146, 7.767, 22.96], [2.872, 6.071, 19.732], [1.294, 6.015, 23.38], [8.571, 9.559, 19.781], [1.295, 2.522, 23.373], [4.699, 2.132, 14.729], [5.41, 9.662, 15.739], [8.992, 4.611, 15.858], [2.731, 6.02, 21.849], [7.98, 9.52, 21.858], [4.098, 2.521, 23.318], [9.44, 4.46, 19.195], [6.539, 2.52, 23.378], [8.044, 2.401, 19.514], [3.15, 0.722, 17.765], [7.982, 2.52, 21.857], [9.367, 7.694, 19.299], [2.729, 2.521, 21.844], [5.488, 3.654, 18.064], [0.72, 0.421, 18.568], [9.393, 7.767, 21.376], [0.197, 5.932, 19.615], [1.509, 6.13, 18.024], [7.012, 2.467, 17.637], [4.14, 7.768, 21.366], [4.001, 7.646, 15.671], [5.832, 4.116, 14.554], [1.266, 9.838, 14.631], [3.62, 4.751, 12.95], [3.992, 0.678, 15.956], [5.446, 9.939, 10.377], [2.465, 4.264, 17.947], [4.326, 0.497, 19.354], [1.696, 6.582, 15.892], [4.232, 1.888, 12.755], [7.774, 6.926, 13.631], [7.404, 3.052, 15.758], [8.461, 8.391, 17.486], [6.577, 10.087, 14.247], [5.822, 0.917, 17.76], [4.77, 5.407, 16.128], [2.742, 9.508, 15.863], [10.323, 5.055, 17.332]]}, "notes_on_the_results": {"known_limit": "Where our DFT code holds a lanthanide's 4f shell in the core, it uses pslibrary's PAW files with an added f projector. That projector was set by agreement with VASP, so a repeat in VASP isn't wholly independent. "}, "run_times": ["melt and quench of 2 cells with the learned potential PET-MAD, 64 runs (162 atoms): 2,444 to 7,464 s each on 4 vCPUs (AMD EPYC, Intel Xeon).", "r²SCAN relaxation in our DFT code, 128 runs (162 atoms): 111 to 1,557 s each on 16 vCPUs (AMD EPYC, Intel Xeon).", "HSE06 single point in our DFT code, 4 runs (162 atoms): 434 to 1,188 s each on 16 vCPUs (AMD EPYC, Intel Xeon)."]}